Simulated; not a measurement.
{"formula": "LaMg2Zn2Ga2", "space_group": "R-3m", "property": "optical response and colour of a metal", "method": {"name": "r²SCAN", "program": "dft", "known_error": "In our tests on 21 metals, its reflectance near 633 nm missed the measured one by 4 percentage points in the median, but by 19 to 28 in copper, TiN and AuAl₂, and in an earlier test by 38 in VN."}, "notes": ["The spectrum is that of independent particles, without local fields or spin–orbit coupling. The free electrons' damping isn't calculated, but taken as 0.1 eV. The transitions between bands are smeared by 0.1 eV, and their lifetimes, which would smooth peaks and dips, are left out.", "A reflectance is a flat surface's at normal incidence, and the colour is that of its mirror reflection in daylight. They and ε are means over polarisations. The film is free-standing and has that mean ε, and the sunlight is AM1.5G. The sphere is far smaller than the wavelength, and a value for a range is a mean over photon energy.", "r²SCAN misplaces the f levels of La, so the transitions from or to them are unreliable.", "The lowest plasmon is taken as the first energy at which ε₁ rises through zero with an ε₂ under 2, or under 5 if that zero is sharp. The strongest peak of energy loss can lie far higher. Over 8 eV ε₁ often grazes zero, so the plasmon can be many eV wide, and another zero could have counted. Its energy hasn't been tested against measurement."], "structure": {"cell": {"a": 4.391, "c": 25.745}, "sites": [["La", "3a", 0, 0, 0], ["Mg", "6c", 0, 0, 0.1358], ["Zn", "6c", 0, 0, 0.4153], ["Ga", "6c", 0, 0, 0.2515]], "relaxed_in": "r²SCAN", "starting_structure": "a calculated one from the Alexandria database"}, "values": {"unscreened_plasma_energy_of_free_electrons_eV": 3.88, "least_unscreened_plasma_energy_over_polarisations_eV": 3.05, "polarisation_of_plasmon_and_onset": "across c", "lowest_plasmon_eV": 12.89, "interband_onset_eV": null, "reflectance_percent": {"450 nm": 58, "550 nm": 58, "633 nm": 53, "650 nm": 53}, "permittivity_at_633_nm": {"ε1": 8.4, "ε2": 25}, "interband_ε2": {"0.5 eV": 20, "0.75 eV": 22, "1 eV": 22, "1.25 eV": 24, "1.5 eV": 28, "2 eV": 25, "3 eV": 18, "5 eV": 5.4}, "colour_CIELAB": {"L*": 80, "a*": -2, "b*": -1, "C*": 3}, "sunlight_absorbed_by_an_opaque_piece_percent": 44, "daylight_through_a_10_nm_film_percent": 15, "width_of_hyperbolic_range_eV": 0.0, "absorption_of_a_small_sphere_in_water_um2_per_um3": {"400 to 700 nm": 11, "700 to 1350 nm": 4.4}, "mean_interband_ε2_from_800_to_2500_nm": 23}, "ground_state": {"method": "r²SCAN", "program": "dft", "energy_above_hull_meV_per_atom": 21, "magnetic_order": "none"}, "notes_on_the_results": {"notes": ["The free electrons' plasma energy is 3.88 eV (4.2 across c and 3.1 along c). The plasmon is given for light polarised across c, where the crystal conducts best. That polarisation's ε₁ first rises through zero at 0.77 eV, but with an ε₂ of 21 that is too damped to count as a plasmon. The lowest zero that is sharp, or has little loss, is the plasmon at 12.89 eV.", "Up to 8 eV, the mean ε₂ of the transitions between bands has local peaks of 29 at 1.4 eV and 29 at 2.2 eV. For light polarised across c, the ε₂ of the transitions between bands is already over 1 at 0.3 eV, the lowest energy that is looked at, so no onset is given. A clear window, in which it stays under 1 just above the plasmon, is looked for only where the plasmon lies under 5 eV.", "At 633 nm, depending on the polarisation, it reflects 55% across c and 51% along c, a contrast of 4 points.", "The absorption of a small sphere of it in water has no strong, clear peak between 0.5 and 5 eV, but rises to 69 μm² per μm³ by 5 eV. The sphere's plasmon needs ε₁ near −3.5 and a small ε₂.", "From 2.34 eV to 3.56 eV, ε₁ is negative for one polarisation and positive for another, and that is the widest of several such stretches. But to count as hyperbolic it has to be larger in size than ε₂ in both, and no such range is 0.05 eV wide. Within that stretch it comes nearest at 2.68 eV, where ε is −7.7 + 24i across c and 5.0 + 16i along c."]}, "run_times": {"this_property": ["r²SCAN single point with independent-particle optics (7 atoms, 400 k-points, 95 bands, k·p interpolation between the k-points): 62 s on 4 vCPUs (AMD EPYC)."]}}